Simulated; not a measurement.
{"formula": "GdYBiO2", "space_group": "I4/mmm", "property": "random alloy", "of": {"alloy": "(Gd1-xYx)2BiO2", "x": 0.5}, "method": {"name": "r²SCAN on a special quasirandom cell of 60 atoms, at 0 K and without the entropy of mixing", "program": "The DFT code, and icet 4.0 for the arrangement", "known_error": "We have no test on such alloys, and in our tests on eight alloys of two metals, the mixing energy missed the measured or fitted one by 17 meV per atom on average, and by 48 in Cu–Au."}, "notes": ["The distances are means over each shared site's 4 nearest atoms."], "structure": {"cell": {"a": 3.891, "c": 13.574}, "sites": [[{"Gd": 0.5, "Y": 0.5}, "4e", 0, 0, 0.3323], ["Bi", "2a", 0, 0, 0], ["O", "4d", 0, 0.5, 0.25]], "relaxed_in": "r²SCAN", "starting_structure": "one between the relaxed Gd2BiO2 and Y2BiO2, both begun in the structure of Gd2BiO2, which is a calculated one from the Materials Project"}, "values": {"mixing_energy_meV_per_atom": 0.6, "interaction_parameter_eV_per_shared_site": 0.006, "formation_energy_eV_per_atom": -2.904, "net_spin_moment_μB_per_atom": 0.0, "mean_sizes_of_spin_moments_in_atomic_spheres_μB": {"Gd": 6.85}, "density_g_per_cm3": 7.87, "volume_Å3_per_atom": 20.55, "volume_above_vegards_law_percent": 0.2, "mean_nearest_neighbour_distances_Å": {"Gd–O": 2.26, "Y–O": 2.23}}, "ground_state": {"method": "r²SCAN", "program": "dft", "energy_above_hull_meV_per_atom": 1}, "notes_on_the_results": {"notes": ["By a learned potential, Gd2BiO2 would distort in this structure and gain 3 meV per atom. Its energy and volume leave that out, while the alloy's cell was free to distort, so the mixing energy may be too low, and the departure from Vegard's law may be the distortion's.", "By a learned potential, Y2BiO2 would distort in this structure and gain 2 meV per atom. Its energy and volume leave that out, while the alloy's cell was free to distort, so the mixing energy may be too low, and the departure from Vegard's law may be the distortion's.", "The mixing energy takes the end members on the cell's own k-points, and would be 0.7 meV per atom with them on their usual meshes. In our tests on small cells of metals, the k-points left errors of up to 4 meV per atom in the mixing energy.", "The cell's spins were started in the antiferromagnetic order that was found for Gd2BiO2. No other start was tried, so a lower state may exist, and a real alloy's spins may be disordered. The mixing energy is taken from each end member's own lowest state, which for Y2BiO2 has no moments.", "The structure is the supercell's average, in Gd2BiO2's symmetry, and the atoms lie up to 0.22 Å from its sites. A learned potential took the relaxation's first steps, and DFT finished it.", "The formation energy is relative to ferromagnetic hcp Gd, hcp Y (ferromagnetic in r²SCAN, unlike the real metal; the moments lower that metal by about 40 meV per Y atom), rhombohedral Bi and O₂ molecules."]}, "run_times": {"this_property": ["r²SCAN single point, 13 runs (spin-polarised): from 4 s (5 atoms, 100 k-points) to 32 s (10 atoms, 288 k-points, light settings) on 4 vCPUs, summing to 2.7 min.", "r²SCAN single point (10 atoms, 512 k-points, spin-polarised): 8 s on 16 vCPUs (AMD EPYC 9R05).", "r²SCAN relaxation (5 atoms, 400 k-points, spin-polarised, 6 steps): 12 s on 4 vCPUs (AMD EPYC).", "r²SCAN single point with band energies (10 atoms, 512 k-points, bands at 186 k-points, spin-polarised): 4 s on one H100 GPU.", "r²SCAN single point with density of states (10 atoms, 162 k-points, 1,296-point k-mesh for the density of states, spin-polarised): 39 s on 4 vCPUs (Intel Xeon 6975P-C).", "r²SCAN+SOC single point with density of states (10 atoms, 162 k-points, 1,296-point k-mesh for the density of states): 6.5 min on 16 vCPUs (Intel Xeon).", "The learned potential PET-MAD, first guess at the structure, which DFT may not use (5 atoms): 11 s on 4 vCPUs (Intel Xeon).", "r²SCAN single point, 6 runs (5 atoms): from 4 s (972 k-points) to 21 s (960 k-points) on 4 vCPUs, summing to 57 s.", "r²SCAN single point, 2 runs (spin-polarised): 13 s (10 atoms, 480 k-points) and 12 min (60 atoms, 80 k-points) on 16 vCPUs.", "r²SCAN relaxation (5 atoms, 400 k-points, 6 steps): 11 s on 4 vCPUs (Intel Xeon).", "r²SCAN relaxation (60 atoms, 36 k-points, spin-polarised, 6 steps): 7.8 min on 16 vCPUs (AMD EPYC).", "r²SCAN single point with band energies (5 atoms, 400 k-points, bands at 210 k-points): 6 s on 4 vCPUs (AMD EPYC).", "The learned potential PET-OMat, relaxations of the shaken end members, with the choice of their supercell (60 atoms): 50 s on 4 vCPUs (Intel Xeon).", "icet and the learned potential PET-OMat, search for a special quasirandom structure, and its relaxation to start DFT from (60 atoms): 42 s on 4 vCPUs (Intel Xeon).", "r²SCAN relaxation, unconverged (60 atoms, 36 k-points, spin-polarised, 6 steps): 8.8 min on 16 vCPUs (AMD EPYC).", "Together these used 9.8 vCPU-hours and 4 s of an H100.", "Of these, the runs added for a random alloy's supercell (methods run: r²SCAN, a learned potential) used 8.0 vCPU-hours and 4 s of an H100.", "A calculation may also rest on runs that weren't added for it.", "Its runs, timed or not, include those on its pure end members."]}}